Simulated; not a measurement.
{"formula": "CaRuRhGe2", "space_group": "I-4m2", "property": "optical response and colour of a metal", "method": {"name": "r²SCAN", "program": "dft", "known_error": "In our tests on 21 metals, its reflectance near 633 nm missed the measured one by 4 percentage points in the median, but by 19 to 28 in copper, TiN and AuAl₂, and in an earlier test by 38 in VN."}, "notes": ["The spectrum is that of independent particles, without local fields or spin–orbit coupling. The free electrons' damping isn't calculated, but taken as 0.1 eV. The transitions between bands are smeared by 0.1 eV, and their lifetimes, which would smooth peaks and dips, are left out.", "A reflectance is a flat surface's at normal incidence, and the colour is that of its mirror reflection in daylight. They and ε are means over polarisations. The film is free-standing and has that mean ε, and the sunlight is AM1.5G. The sphere is far smaller than the wavelength, and a value for a range is a mean over photon energy.", "The lowest plasmon is taken as the first energy at which ε₁ rises through zero with an ε₂ under 2, or under 5 if that zero is sharp. The strongest peak of energy loss can lie far higher. Over 8 eV ε₁ often grazes zero, so the plasmon can be many eV wide, and another zero could have counted. Its energy hasn't been tested against measurement."], "values": {"unscreened_plasma_energy_of_free_electrons_eV": 3.89, "least_unscreened_plasma_energy_over_polarisations_eV": 3.53, "polarisation_of_plasmon_and_onset": "along c", "lowest_plasmon_eV": 14.62, "interband_onset_eV": null, "reflectance_percent": {"450 nm": 45, "550 nm": 45, "633 nm": 49, "650 nm": 49}, "permittivity_at_633_nm": {"ε1": 2.2, "ε2": 17}, "interband_ε2": {"0.5 eV": 22, "0.75 eV": 15, "1 eV": 16, "1.25 eV": 17, "1.5 eV": 18, "2 eV": 17, "3 eV": 9.9, "5 eV": 7.1}, "colour_CIELAB": {"L*": 73, "a*": 4, "b*": 1, "C*": 5}, "sunlight_absorbed_by_an_opaque_piece_percent": 51, "daylight_through_a_10_nm_film_percent": 31, "width_of_hyperbolic_range_eV": 0.0, "absorption_of_a_small_sphere_in_water_um2_per_um3": {"400 to 700 nm": 17, "700 to 1350 nm": 6.8}, "mean_interband_ε2_from_800_to_2500_nm": 17}, "structure": {"cell": {"a": 4.209, "c": 10.144}, "sites": [["Ca", "2a", 0, 0, 0], ["Ru", "2c", 0, 0.5, 0.25], ["Rh", "2d", 0, 0.5, 0.75], ["Ge", "4e", 0, 0, 0.3691]], "relaxed_in": "r²SCAN", "starting_structure": "a calculated one from the Open Quantum Materials Database"}, "ground_state": {"method": "r²SCAN", "program": "dft", "energy_above_hull_meV_per_atom": 0, "magnetic_order": "none"}, "notes_on_the_results": {"notes": ["The free electrons' plasma energy is 3.89 eV (3.5 across c and 4.5 along c). The plasmon is given for light polarised along c, where the crystal conducts best. That polarisation's ε₁ first rises through zero at 1.32 eV, but with an ε₂ of 12 that is too damped to count as a plasmon. The lowest zero that is sharp, or has little loss, is the plasmon at 14.62 eV.", "Up to 8 eV, the mean ε₂ of the transitions between bands has local peaks of 19 at 1.7 eV and 11 at 3.7 eV. For light polarised along c, the ε₂ of the transitions between bands is already over 1 at 0.3 eV, the lowest energy that is looked at, so no onset is given. A clear window, in which it stays under 1 just above the plasmon, is looked for only where the plasmon lies under 5 eV.", "At 633 nm, depending on the polarisation, it reflects 51% across c and 45% along c, a contrast of 6 points.", "The absorption of a small sphere of it in water has no strong, clear peak between 0.5 and 5 eV, but rises to 60 μm² per μm³ by 5 eV. The sphere's plasmon needs ε₁ near −3.5 and a small ε₂.", "From 3.70 eV to 4.93 eV, ε₁ is negative for one polarisation and positive for another, and that is the widest of several such stretches. But to count as hyperbolic it has to be larger in size than ε₂ in both, and no such range is 0.05 eV wide. Within that stretch it comes nearest at 4.16 eV, where ε is −2.3 + 7.8i across c and 3.6 + 9.6i along c."]}, "run_times": {"this_property": ["r²SCAN single point with independent-particle optics (5 atoms, 600 k-points, 42 empty bands, k·p interpolation between the k-points): 5.7 min on 4 vCPUs (AMD EPYC)."]}}